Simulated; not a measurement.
{"formula": "BaCl2", "space_group": "Fm-3m", "property": "infrared spectrum", "method": {"name": "r²SCAN+rVV10, from the harmonic vibrations at Γ and the Born charges, with the response to a field in r²SCAN", "program": "dft", "known_error": "In our tests of r²SCAN on 200 measured infrared and Raman lines of 41 crystals, half of the frequencies were within 1.6% and nine in ten within 7%, soft ones worst, but no intensity was compared with a measurement."}, "notes": ["By symmetry, the optical modes are T2g, seen in Raman spectra alone; and T1u, seen in infrared spectra alone.", "Only a few kinds of bond are examined in naming a mode's motion, so it may also stretch others.", "The lines are at their harmonic, transverse frequencies. Stability away from Γ wasn't calculated. Intensities are areas, averaged over directions and for a mole of the formula as it's written. A relative one has the largest as 100, and is null where symmetry forbids the line. Only the main shares of the kinetic energy are given.", "The remaining notes are on the crystal's structure and ground state.", "A real form can lie above another if it is made at high pressure or temperature. DFT can also misrank two forms, as r²SCAN puts rutile above anatase, and hcp Co above bcc.", "The gap of a halide in r²SCAN+rVV10 is typically 25 to 35% too narrow, by our tests."], "structure": {"cell": {"a": 7.291}, "sites": [["Ba", "4a", 0, 0, 0], ["Cl", "8c", 0.25, 0.25, 0.25]], "relaxed_in": "r²SCAN+rVV10", "starting_structure": "a measured one from the Crystallography Open Database"}, "values": {"infrared_active_lines": 1, "strongest_line_cm-1": 135, "its_intensity_km_per_mol": 419, "total_intensity_km_per_mol": 419, "highest_polar_longitudinal_frequency_cm-1": 210, "lines": [{"frequency_cm-1": 135, "symmetry": "T1u", "relative_intensity": 100, "raman_active": false, "kinetic_energy": "Cl 66%, Ba 34%", "motion": "stretches Ba–Cl"}, {"frequency_cm-1": 170, "symmetry": "T2g", "relative_intensity": null, "raman_active": true, "kinetic_energy": "Cl 100%"}]}, "ground_state": {"method": "r²SCAN+rVV10", "program": "dft", "energy_above_hull_meV_per_atom": 15, "magnetic_order": "none"}, "notes_on_the_results": {"notes": ["The Born charges, as means over directions and each element's atoms, are 2.59 for Ba and −1.29 for Cl. A flat surface's strongest phonon polariton, at which the permittivity is −1, lies at 194 cm⁻¹.", "The remaining notes are on the crystal's structure and ground state.", "The crystal lies 15 meV per atom above another structure of this formula, a measured one (COD 1528836) in space group Pnma."]}, "run_times": {"this_property": ["r²SCAN+rVV10 finite-difference Γ-point phonons with their ground state (3 atoms, 5×5×5 k-mesh): 13 s on 4 vCPUs (AMD EPYC).", "r²SCAN DFPT permittivity and Born charges with their ground state (3 atoms, 5×5×5 k-mesh, further k-points of its own for the field's response): 9 s on 4 vCPUs (AMD EPYC).", "Together these used 88 vCPU-seconds."]}}